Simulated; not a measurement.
{"formula": "HfPdIn", "space_group": "P-62m", "property": "Bader charges", "method": {"name": "r²SCAN, with Bader's analysis of the density", "program": "our DFT code", "known_error": "In our tests on over 100 crystals, our DFT code's and VASP's mean charges of an element differed by 0.01 e in the median, and by about 0.3 e at most, in perchlorates, where our DFT code's match a calculation with all the electrons."}, "notes": ["Sites are numbered by element in the order of the structure's list, and are given only where an element's atoms differ by 0.05 e or more.", "A Bader charge is not an oxidation state: in a salt it's usually smaller, and in an alloy it also counts how the atoms share the space.", "Our own script averages the atoms' charges, and gives any maximum of the density on a bond between two like atoms of a non-metal or metalloid to those atoms.", "Electrons between the atoms, as in an electride, count as an atom's unless the density has a maximum there.", "The values leave out spin–orbit coupling."], "caution": "The crystal's structure or ground state is in some doubt; see the notes after the results.", "values": {"mean_charges_e": {"Hf": 1.62, "Pd": -1.5, "In": -0.12}, "charges_of_unlike_sites_e": {"Pd1": -1.24, "Pd2": -1.64}, "mean_basin_volumes_Å3": {"Hf": 15.2, "Pd": 22.1, "In": 19.9}}, "structure": {"cell": {"a": 7.489, "c": 3.529}, "sites": [["Hf", "3f", 0.3971, 0, 0], ["Pd", "1a", 0, 0, 0], ["Pd", "2d", "1/3", "2/3", 0.5], ["In", "3g", 0.7299, 0, 0.5]], "relaxed_in": "r²SCAN", "starting_structure": "a calculated one from the Alexandria database"}, "ground_state": {"method": "r²SCAN", "program": "our DFT code", "energy_above_hull_meV_per_atom": 9, "magnetic_order": "none"}, "notes_on_the_results": {"notes": ["The remaining notes are on the crystal's structure and ground state.", "The crystal lies 9 meV per atom above another structure of this formula, one built by analogy with a form of HfPdGa, in space group P-62c."]}, "run_times": {"this_property": ["Our DFT code, r²SCAN single point with Bader charges (9 atoms, 686 k-points): 81 s on 4 vCPUs (Intel Xeon)."]}}